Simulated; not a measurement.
{"formula": "Cs3KMg2I8", "space_group": "P-3m1", "property": "relaxed structure and formation energy", "method": {"name": "r²SCAN+rVV10", "program": "our DFT code"}, "notes": ["A learned potential took the relaxation's first steps, and DFT finished it. No distortion of lower symmetry was looked for, except any that an order of spins or orbitals brings, so the crystal may be unstable against one.", "The values with spin–orbit coupling rest on a further run, with no atom moved. All the others leave it out. In our tests on six compounds, our DFT code and VASP differed by 0.01 eV per atom on average in the coupling's effect on the formation energy.", "The hull is built from a list of measured and predicted phases of these elements, in the same method. Most of those were relaxed by a learned potential and then loosely by DFT, which in a few left the potential's cell as it was.", "A label such as Cs1 counts that element's sites, in the structure's order.", "The formation energy is relative to bcc Cs, bcc K, hcp Mg and solid I₂.", "Our list of phases has no other structure of this formula, so none was compared.", "The gap of a halide in r²SCAN+rVV10 is typically 25 to 35% too narrow, by our tests.", "With spin–orbit coupling a gap in r²SCAN+rVV10 is usually too narrow, so it needn't be nearer the real one than the gap without."], "structure": {"cell": {"a": 8.516, "c": 10.792}, "sites": [["Cs", "1a", 0, 0, 0], ["Cs", "2d", "1/3", "2/3", 0.3972], ["K", "1b", 0, 0, 0.5], ["Mg", "2d", "1/3", "2/3", 0.8121], ["I", "2d", "1/3", "2/3", 0.0577], ["I", "6i", 0.1674, 0.8326, 0.7024]], "relaxed_in": "r²SCAN+rVV10", "before_relaxation": {"source": "a calculated one from the Alexandria database", "space_group": "P-3m1", "cell": {"a": 8.881, "c": 10.963}, "sites": [["Cs", "1a", 0, 0, 0], ["Cs", "2d", "1/3", "2/3", 0.3888], ["K", "1b", 0, 0, 0.5], ["Mg", "2d", "1/3", "2/3", 0.8016], ["I", "2d", "1/3", "2/3", 0.0463], ["I", "6i", 0.1699, 0.8301, 0.6997]]}}, "values": {"formation_energy_eV_per_atom": -1.494, "energy_above_hull_meV_per_atom": 61, "cohesive_energy_eV_per_atom": 2.82, "band_gap_eV": 4.28, "gap_is_direct": true, "least_direct_gap_eV": 4.28, "density_g_per_cm3": 3.68, "volume_Å3_per_atom": 48.41, "magnetic_order": "none", "formation_energy_with_spin_orbit_eV_per_atom": -1.478, "band_gap_with_spin_orbit_eV": 3.97, "least_direct_gap_with_spin_orbit_eV": 3.97, "dimensions_of_bonding": 3, "is_polar": false, "nearest_neighbours_Å": {"Mg–I": 2.65, "K–I": 3.3, "Cs–I": 3.66}, "neighbours": {"Cs1": "6 I at 4.05 Å", "Cs2": "10 I (1 at 3.66, 3 at 4.10 and 6 at 4.39 Å)", "K": "6 I at 3.30 Å [KI₆ octahedron, angles 81 to 99°]", "Mg": "4 I (1 at 2.65 and 3 at 2.72 Å) [MgI₄ tetrahedron, angles 102 to 116°]", "I1": "1 Mg at 2.65 Å and 1 Cs at 3.66 Å", "I2": "1 Mg at 2.72 Å, 1 K at 3.30 Å and 4 Cs (1 at 4.05, 1 at 4.10 and 2 at 4.39 Å)"}, "lowest_mixture_of_other_formulas": [{"formula": "CsMgI3", "space_group": "P6_3/mmc", "share_of_atoms": 0.714, "formation_energy_eV_per_atom": -1.478, "structure_is_from": "the Materials Project"}, {"formula": "CsI", "space_group": "Pm-3m", "share_of_atoms": 0.143, "formation_energy_eV_per_atom": -1.802, "structure_is_from": "the Materials Project"}, {"formula": "KI", "space_group": "Fm-3m", "share_of_atoms": 0.143, "formation_energy_eV_per_atom": -1.693, "structure_is_from": "the Materials Project"}], "energy_above_that_mixture_meV_per_atom": 61}, "notes_on_the_results": {"notes": ["No moments survive from a start with parallel spins.", "The band gap is direct, at Γ."], "on_the_method": {"known_error": "On compounds with a large volume per atom in our tests, it missed measured formation enthalpies by 0.06 eV per atom and volumes by 1.7% on average. Its competing phases and elements may have used any of our builds. Put on one zero, their energies agreed within 0.13 meV per atom in nine of ten, but about one magnetic run in fifty ended in another state."}}, "run_times": {"relaxation_and_ground_state": ["The learned potential PET-MAD, first guess at the structure, which DFT may not use (14 atoms): 10 s on 4 vCPUs (AMD EPYC).", "Our DFT code, r²SCAN+rVV10 single point, 2 runs (14 atoms, 18 k-points): 15 s (spin-polarised) and 26 s on 4 vCPUs.", "Our DFT code, r²SCAN+rVV10 relaxation, 2 runs (14 atoms): 8 s (72 k-points, 2 steps) and 27 s (18 k-points, 6 steps) on 16 vCPUs (Intel Xeon).", "Our DFT code, r²SCAN+rVV10 single point with band energies (14 atoms, 18 k-points, bands at 35 k-points): 14 s on 16 vCPUs (Intel Xeon).", "Our DFT code, r²SCAN+rVV10 single point with band energies (14 atoms, 18 k-points, bands at 4 k-points): 29 s on 4 vCPUs (Intel Xeon).", "Our DFT code, r²SCAN+rVV10+SOC single point with band energies, 2 runs (14 atoms, 18 k-points): 24 s (bands at 8 k-points) and 29 s (with a search for the band edges over many further k-points) on 16 vCPUs (Intel Xeon).", "Together these used 33 vCPU-minutes."]}}